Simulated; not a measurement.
{"formula": "Sc8Co2Sn", "space_group": "C2/m", "property": "Mössbauer parameters", "of": {"nucleus": "119Sn"}, "method": {"name": "r²SCAN", "program": "dft", "known_error": "In our tests its isomer shifts missed 27 measured ones by 0.12 mm/s on average, and its splittings were typically a quarter off, and too large for tin(II)."}, "notes": ["The parameters are for atoms at rest. Velocities are for the γ ray of 23.87 keV. The splitting has the sign of eQVzz, for the excited level's tabulated quadrupole moment Q of −132 mb (Stone, IAEA, INDC(NDS)-0833, 2021).", "The hyperfine field rests on the calculated magnetic order, leaves out its orbital and dipolar parts, and isn't given as a value. At Sb in Pd₂MnSb it was 15% too large (Phys. Rev. C 13, OSTI 7362589).", "The isomer shift is against CaSnO₃ or SnO₂, from the density at the nucleus by a straight line that is fitted to the measured shifts of 27 sites. How well it ranks similar crystals hasn't been tested.", "Spin–orbit coupling is left out, which can move the gradients at and beside Sn. In our tests it moved some heavy elements' by next to nothing, and Bi's in Bi₂Se₃ by over half.", "The gradients are those of the magnetic state, whose order, uneven filling of the orbitals or slight distortion can give a site a gradient or an asymmetry that the structure's symmetry forbids.", "The remaining notes are on the crystal's structure and ground state.", "r²SCAN puts the magnetic metals Cr, Fe and Co too low in energy beside many of their compounds, so one that has been made can seem unstable, most of all where that element is among its competing phases.", "r²SCAN can give a metal moments that are too large, or that the real one lacks, and can choose the wrong order."], "values": {"sites": {"Sn": {"isomer_shift_mm_per_s": 1.62, "quadrupole_splitting_mm_per_s": -0.53, "Vzz_1e21_V_per_m2": 6.31, "asymmetry": 0.31, "Vzz_axis": "along c", "contact_hyperfine_field_T": null}}}, "structure": {"cell": {"a": 8.218, "b": 12.309, "c": 4.792, "beta": 103.12}, "sites": [["Sc", "4g", 0, 0.2523, 0], ["Sc", "4i", 0.3881, 0, 0.2003], ["Sc", "8j", 0.1974, 0.132, 0.5756], ["Co", "4h", 0, 0.3119, 0.5], ["Sn", "2a", 0, 0, 0]], "relaxed_in": "r²SCAN", "starting_structure": "a calculated one from the Alexandria database"}, "ground_state": {"method": "r²SCAN", "program": "dft", "energy_above_hull_meV_per_atom": 85, "magnetic_order": "antiferromagnetic"}, "notes_on_the_results": {"notes": ["At Sn the calculation gives a contact hyperfine field of size 8.3 T.", "By Löwdin's projections, Sn's valence shell holds 1.45 s and 3.67 p electrons, of which the p orbital along the axis of Vzz holds 1.19 electrons, and the two across it 1.24 each on average. These counts move charge from anions to cations, so they compare only between sites with like neighbours, and to about 0.03 electron. In our tests an imbalance of under 0.2 electron followed the gradient poorly. In a few test crystals an s electron was worth about +3.6 mm/s of shift, and a p electron −0.4."]}, "run_times": {"this_property": ["r²SCAN single point with electric field gradients, 2 runs (22 atoms, spin-polarised): 1.8 min (198 k-points) and 3.4 min (416 k-points) on 16 vCPUs (AMD EPYC).", "r²SCAN single point (22 atoms, 192 k-points, spin-polarised): 2.5 min on 16 vCPUs (AMD EPYC).", "Together these used 2.1 vCPU-hours."]}}